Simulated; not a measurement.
{"fragment": "Mo(CO)6", "formula": "MoC6O6", "covered_by": "CH3*, 8 in the cell, or 4.8 a nm²", "face": "tetragonal MoSi₂(112)", "about": "Part of a network of reactions for the thermal atomic layer deposition of MoSi2 on itself. The slab was cut from the crystal at rev-vdW-DF2's lattice (a = 3.215, c = 7.867 Å), and is 8.3 Å thick, with its lowest 57% of atoms held and Si outermost. In rev-vdW-DF2 it had the lowest surface energy of 19 endings of 9 low-index faces that aren't polar, each in its smallest cell, at chemical potentials midway between those of the film's equilibria with its two neighbouring solids. In rev-vdW-DF2's tests of this slab with Cl, CO and an adatom, a finer k-mesh than the energies' moved an energy of adsorption by up to 0.02 eV (1.8%), a wider cell (where the site was the same) by 0.03 eV (2.3%), and more held layers by 0.09 eV (7.4%), where the percentages are of those energies' mean size. Its outer atoms shift off their symmetric places, in patterns that lie within 0.02 eV a cell of one another. The film is taken to be this form of the crystal, though it may grow in another, or be amorphous.", "method": "Plane-wave PAW DFT in our DFT code. rev-vdW-DF2 made the structures and vibrations, from starts that learned potentials proposed, and r²SCAN+rVV10, optB88-vdW and RPBE are single points on those structures. optB88-vdW is close kin to rev-vdW-DF2, so their agreement shows little. RPBE has no dispersion, so it binds large fragments too weakly, to the slab and to each other. A star marks what is adsorbed. Energies are electronic, with no zero-point energy unless they say so. PET-MAD ran with D3 dispersion. The slab is Mo32Si80, with its lowest 64 atoms held, in a cell of 1.65 nm² by 30 Å, with a dipole correction. Its k-mesh is 2×2 shifted for structures and 2×2 shifted for energies, which are extrapolated from a Gaussian smearing of 0.2 eV. Each energy had a search for lower electronic states. rev-vdW-DF2's also tested for a magnet, and the other methods have spin only where it found one. In a bond or a structure the slab's atoms are marked (s) and the layer's (l), and z is from the slab's highest atom under the layer alone. Atoms count as bonded within 1.22 times the sum of their covalent radii plus 0.1 Å, and hollows of different stacking aren't told apart. Wavenumbers are with the slab held still, so by the reduced mass the stretch of a bond to one of its atoms is too low, by up to about half where that atom is much the lighter. The layer is held still too, so the stretch of a heavy atom's bond to one of its light atoms can be several times too low. The layer's copies are spectators, and whatever the equation names is added to them. Every structure has that same count, which stay whole on the slab but are arranged anew, and its energy is taken against the layer alone, as its own search arranged it, which needn't be the lowest way. What is added can squeeze the spectators into the rest of a small cell, which can cost more than on a wide face at this coverage. Only a metal atom that is added, bare or in a complex, may bond to spectators, and not if one of its ligands is their like. Any other bond to one counts as another species, and so as another step. Whether such a layer would form, or last at a process's temperature, isn't tested here.", "the_layer_alone_in_rev-vdW-DF2": {"copies_by_their_bonds": {"C to 1 Si": 8}}, "known_errors": ["Against 9 binding energies of H, O and small molecules on Ru, Rh and Ir, derived from measurements, the mean absolute error was 0.33 eV (29% of the mean size) in rev-vdW-DF2, 0.49 (43%) in r²SCAN+rVV10, 0.33 (29%) in optB88-vdW and 0.29 (25%) in RPBE. In rev-vdW-DF2, all of them were too strong. RPBE's error is mostly that of NH₃ and two alkanes, which it binds too weakly or not at all. In rev-vdW-DF2, 7 differences between them of over 0.2 eV (0.61 on average) were 25% off, and 100% had the right sign. So rev-vdW-DF2 missed our pass mark (0.2 eV and 25%, with differences under 50% off and 85% right in sign). Trends between faces are barely tested. No measured case had a halogen, a precursor or a large ligand, or was on Mo or a compound.", "In all 26 whole reactions that were checked against tabulated enthalpies (of metal halides, carbonyls and RuO₄), all four methods put the way from the gaseous precursor to the film too far uphill, by a mean 1.6 to 1.9 eV a molecule (47% to 57% of the mean size). Their spread doesn't show this error, and how it's shared among the steps is unknown.", "That check is of clean faces. Among spectators only two values were checked, water's binding among O on Ru and CO's barrier to burning among O on Rh (with 0.44 of a layer, against the measured 0.5), and the mean absolute error was 0.18 eV (20% of the mean size) in rev-vdW-DF2, 0.33 (37%) in r²SCAN+rVV10, 0.18 (21%) in optB88-vdW and 0.27 (30%) in RPBE. These are too few for a pass.", "A lower arrangement may exist. A fragment that is no step's reactant has seldom had such a start.", "Of 161 random states and tops on covered faces, a search twice as long from another seed found one lower by over 0.1 eV for 29 (18%), by 1.12 eV at most, and only a higher one for 25. It found one for 1 of the 2 that had none.", "In 14 random cases with no spin in the narrower cells, VASP's r²SCAN+rVV10 gave the saddles' heights over their two ends within 0.008 eV of this program's on average (1.0% of their mean size), and 0.04 eV at worst."], "search": "The learned potential PET-MAD relaxed 56 starts, and then 48 changes to the lowest. The starts brought the free molecule down onto the layer or into a hole in it, or took its poses from the clean face, so a lower form may lie behind a barrier. One more had DFT's state on the clean face, held while the spectators settled. Some were set aside, as one of the slab's atoms left its site (1 start). Another learned potential relaxed the lowest again. DFT relaxed 5 of the proposed structures.", "reaction": "Mo(CO)6(g) → Mo(CO)6*", "its_energy_eV": {"covered": {"rev-vdW-DF2": -0.32, "r²SCAN+rVV10": -0.39, "optB88-vdW": -0.48, "RPBE": 0.22, "range": "0.70 eV, 199% of their mean size (0.16 eV without RPBE)", "signs": "differ, but only by RPBE's"}, "clean": {"rev-vdW-DF2": -0.54, "r²SCAN+rVV10": -0.63, "optB88-vdW": -0.64, "RPBE": 1.01}}, "rise_from_the_clean_face_eV": {"rev-vdW-DF2": 0.21, "r²SCAN+rVV10": 0.23, "optB88-vdW": 0.15, "RPBE": -0.79, "range": "1.02 eV, 296% of their mean size (0.08 eV without RPBE)", "signs": "differ, but only by RPBE's"}, "in_rev-vdW-DF2": {"bonded": "it lies clear of the slab", "bonded_on_the_clean_face": "Mo to 1 Si; C to 2 Si; O to 1 Si", "bonds_to_the_slab_Å": "none, and the nearest contact is 4.16 Å", "own_bonds_Å": {"Mo1–C2": 2.06, "C2–O3": 1.15, "Mo1–C4": 2.06, "C4–O5": 1.15, "Mo1–C6": 2.06, "C6–O7": 1.15, "Mo1–C8": 2.06, "C8–O9": 1.15, "Mo1–C10": 2.06, "C10–O11": 1.15, "Mo1–C12": 2.06, "C12–O13": 1.15}, "bader_charge_e": -0.03, "bader_charges_e": {"Mo1": 1.4, "C2": 0.86, "O3": -1.11, "C4": 0.87, "O5": -1.1, "C6": 0.87, "O7": -1.1, "C8": 0.87, "O9": -1.1, "C10": 0.87, "O11": -1.1, "C12": 0.87, "O13": -1.12}, "work_function_eV": {"the_layer_alone": 4.2, "with_it": 4.2}, "wavenumbers_cm-1": "11 13 24 25 36 37 58 60 63 75 76 78 85 86 93 333 334 334 383 385 386 399 401 414 467 467 467 509 510 510 598 599 600 1971 1980 1985 2003 2006 2099", "to_the_nearest_spectators_Å": ["O13–H(l) 2.69", "O13–H(l) 2.69", "C2–H(l) 2.83"], "structure_Å": "Mo1 0.00 0.00 5.76; C2 -1.18 -1.02 4.42; O3 -1.84 -1.60 3.68; C4 1.43 -1.47 5.58; O5 2.23 -2.29 5.47; C6 -0.89 -1.03 7.30; O7 -1.38 -1.60 8.17; C8 1.17 1.00 7.13; O9 1.82 1.56 7.89; C10 -1.45 1.46 5.87; O11 -2.26 2.28 5.92; C12 0.92 1.06 4.26; O13 1.44 1.68 3.44; H(l) 3.83 2.09 2.28; H(l) 1.85 4.07 2.28; H(l) 0.65 -1.17 2.26"}, "notes": ["Mo(CO)6* is bound differently on the clean face (Mo to 1 Si; C to 2 Si; O to 1 Si), so the two faces' values are of unlike states."], "doubts": ["Some of these results are doubtful; see the notes after them."], "notes_on_the_results": {"doubts": ["In rev-vdW-DF2 1 of 4 starts of Mo(CO)6* on the clean face didn't stay as they were. The lowest of those became Mo(CO)5* + CO*, 0.20 eV below the given state, which may be short-lived."]}, "run_times": ["a search for a fragment's layers with the learned potential PET-MAD (208 atoms): 7,774 s on 16 vCPUs (AMD EPYC).", "anneals by molecular dynamics, and relaxations with a learned potential, and not DFT (144 atoms): 62 s on one shared H100.", "relaxations with a learned potential, and not DFT, 2 runs (144 to 157 atoms): 2 to 4 s each on one shared H100.", "rev-vdW-DF2 relaxation of a slab in our DFT code, 7 runs (144 to 157 atoms): 224 to 1,482 s each on 16 vCPUs (AMD EPYC, Intel Xeon).", "rev-vdW-DF2 single point on a slab in our DFT code, with a search for lower electronic states, 5 runs (144 to 157 atoms): 99 to 810 s each on 16 vCPUs (AMD EPYC, Intel Xeon).", "a search for a fragment's poses with the learned potential PET-MAD (125 atoms): 2,367 s on 16 vCPUs (AMD EPYC).", "a search for a fragment's poses among spectators with the learned potential PET-MAD (157 atoms): 2,132 s on 16 vCPUs (Intel Xeon).", "a search for spectators' places around a held fragment with the learned potential PET-MAD (157 atoms): 347 s on 16 vCPUs (AMD EPYC).", "r²SCAN+rVV10 single point on a slab in our DFT code, with a search for lower electronic states, 3 runs (144 to 157 atoms): 135 to 348 s each on 16 vCPUs (AMD EPYC, Intel Xeon).", "optB88-vdW single point on a slab in our DFT code, with a search for lower electronic states, 3 runs (144 to 157 atoms): 40 to 179 s each on 16 vCPUs (AMD EPYC, Intel Xeon).", "RPBE single point on a slab in our DFT code, with a search for lower electronic states, 3 runs (144 to 157 atoms): 39 to 80 s each on 16 vCPUs (AMD EPYC, Intel Xeon).", "rev-vdW-DF2 force constants of an adsorbate by finite differences in our DFT code, 3 runs (157 atoms): 591 to 995 s each on 16 vCPUs (AMD EPYC, Intel Xeon).", "rev-vdW-DF2 relaxation with a molecule's height held in our DFT code, with the learned potential PET-MAD choosing the steps, 2 runs (157 atoms): 391 to 809 s each on 16 vCPUs (AMD EPYC, Intel Xeon)."]}